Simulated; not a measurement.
{"formula": "Cu2ZnAl", "space_group": "P4/mmm", "property": "relaxed structure and formation energy", "method": {"name": "r²SCAN", "program": "dft", "known_error": "On alloys and other crystals with few anions or none in our tests, it missed measured formation enthalpies by 0.05 eV per atom and volumes by 1.5% on average. Its competing phases and elements may have used any of our builds. Put on one zero, their energies agreed within 0.13 meV per atom in nine of ten, but about one magnetic run in fifty ended in another state."}, "notes": ["A learned potential took the relaxation's first steps, and DFT finished it. No distortion of lower symmetry was looked for, except any that an order of spins or orbitals brings, so the crystal may be unstable against one.", "The hull is built from a list of measured and predicted phases of these elements, in the same method. Most of those were relaxed by a learned potential and then loosely by DFT, which in a few left the potential's cell as it was.", "In our tests the cohesive energies of 22 transition metals missed by 0.4 eV per atom on average, and a compound carries its elements' errors in proportion.", "The states at the Fermi level are averaged over about 0.1 eV.", "The formation energy is relative to fcc Cu, hcp Zn and fcc Al."], "values": {"formation_energy_eV_per_atom": -0.18, "energy_above_hull_meV_per_atom": 10, "cohesive_energy_eV_per_atom": 3.39, "band_gap_eV": 0.0, "states_at_fermi_level_per_eV_per_atom": 0.19, "unenhanced_sommerfeld_coefficient_mJ_per_K2_per_mol_of_atoms": 0.45, "density_g_per_cm3": 7.22, "volume_Å3_per_atom": 12.62, "magnetic_order": "none", "dimensions_of_bonding": 3, "is_polar": false, "nearest_neighbours_Å": {"Cu–Al": 2.54, "Cu–Zn": 2.54}, "neighbours": {"Cu": "4 Al at 2.54 Å, 4 Zn at 2.54 Å and 6 Cu (1 at 2.88, 1 at 2.89 and 4 at 2.96 Å)", "Zn": "8 Cu at 2.54 Å, 2 Al at 2.89 Å and 4 Zn at 2.96 Å", "Al": "8 Cu at 2.54 Å, 2 Zn at 2.89 Å and 4 Al at 2.96 Å"}, "lowest_mixture_of_other_formulas": [{"formula": "Cu5Zn8", "space_group": "I-43m", "share_of_atoms": 0.406, "formation_energy_eV_per_atom": -0.126, "structure_is_from": "the Materials Project"}, {"formula": "CuAl", "space_group": "C2/m", "share_of_atoms": 0.35, "formation_energy_eV_per_atom": -0.238, "structure_is_from": "the Materials Project"}, {"formula": "Cu9Al4", "space_group": "P-43m", "share_of_atoms": 0.244, "formation_energy_eV_per_atom": -0.23, "structure_is_from": "the Materials Project"}], "energy_above_that_mixture_meV_per_atom": 10}, "structure": {"cell": {"a": 2.957, "c": 5.774}, "sites": [["Cu", "2g", 0, 0, 0.2505], ["Zn", "1c", 0.5, 0.5, 0], ["Al", "1d", 0.5, 0.5, 0.5]], "relaxed_in": "r²SCAN", "before_relaxation": {"source": "a calculated one from the Alexandria database", "space_group": "Pmmm", "cell": {"a": 2.893, "b": 3.129, "c": 5.801}, "sites": [["Cu", "2q", 0, 0, 0.2527], ["Zn", "1f", 0.5, 0.5, 0], ["Al", "1h", 0.5, 0.5, 0.5]]}}, "notes_on_the_results": {"notes": ["The crystal's relaxation began in space group Pmmm with 4 atoms in the primitive cell, and ended within 0.03 Å of the higher symmetry of space group P4/mmm.", "Another structure of this formula, one from the Materials Project in space group Fm-3m, lies 1 meV per atom above the crystal, which counts as a tie, and has nearly the same volume.", "No lower state came from starting with parallel spins."]}, "run_times": {"relaxation_and_ground_state": ["The learned potential PET-MAD, first guess at the structure, which DFT may not use (4 atoms): 14 s on 4 vCPUs (AMD EPYC).", "r²SCAN single point, 4 runs (4 atoms): from 4 s (180 k-points, spin-polarised) to 13 s (600 k-points, spin-polarised, light settings) on 4 vCPUs, summing to 33 s.", "r²SCAN relaxation (4 atoms, 770 k-points, 9 steps): 17 s on 4 vCPUs (Intel Xeon).", "r²SCAN relaxation (4 atoms, 3,872 k-points, 8 steps): 21 s on 16 vCPUs (Intel Xeon).", "r²SCAN single point with band energies (4 atoms, 968 k-points, bands at 364 k-points): 11 s on 4 vCPUs (Intel Xeon).", "Together these used 11 vCPU-minutes."]}}